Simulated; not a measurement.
{"formula": "Y3Mg3Rh2Ga", "space_group": "P-62m", "property": "relaxed structure and formation energy", "method": {"name": "r²SCAN", "program": "dft", "known_error": "On alloys and other crystals with few anions or none in our tests, it missed measured formation enthalpies by 0.05 eV per atom and volumes by 1.5% on average. Its competing phases and elements may have used any of our builds. Put on one zero, their energies agreed within 0.13 meV per atom in nine of ten, but about one magnetic run in fifty ended in another state."}, "notes": ["A learned potential took the relaxation's first steps, and DFT finished it. No distortion of lower symmetry was looked for, except any that an order of spins or orbitals brings, so the crystal may be unstable against one.", "The hull is built from a list of measured and predicted phases of these elements, in the same method. Most of those were relaxed by a learned potential and then loosely by DFT, which in a few left the potential's cell as it was.", "In our tests the cohesive energies of 22 transition metals missed by 0.4 eV per atom on average, and a compound carries its elements' errors in proportion.", "The states at the Fermi level are averaged over about 0.1 eV.", "The formation energy is relative to hcp Y (ferromagnetic in r²SCAN, unlike the real metal; the moments lower that metal by about 40 meV per Y atom), hcp Mg, fcc Rh and α-Ga.", "Our list of phases has no other structure of this formula, so none was compared."], "values": {"formation_energy_eV_per_atom": -0.571, "energy_above_hull_meV_per_atom": 66, "cohesive_energy_eV_per_atom": 4.04, "band_gap_eV": 0.0, "states_at_fermi_level_per_eV_per_atom": 0.56, "unenhanced_sommerfeld_coefficient_mJ_per_K2_per_mol_of_atoms": 1.32, "density_g_per_cm3": 5.36, "volume_Å3_per_atom": 21.19, "magnetic_order": "none", "dimensions_of_bonding": 3, "is_polar": false, "nearest_neighbours_Å": {"Mg–Ga": 2.75, "Mg–Rh": 2.79, "Y–Rh": 3.01}, "neighbours": {"Y": "4 Rh at 3.01 Å, 1 Ga at 3.06 Å and 6 Mg (2 at 3.18 and 4 at 3.38 Å)", "Mg": "2 Ga at 2.75 Å, 2 Rh at 2.79 Å, 2 Mg at 3.14 Å and 6 Y (2 at 3.18 and 4 at 3.38 Å)", "Rh": "3 Mg at 2.79 Å and 6 Y at 3.01 Å", "Ga": "6 Mg at 2.75 Å and 3 Y at 3.06 Å"}, "shortest_distances_of_other_pairs_Å": {"Y–Y": 3.79}, "lowest_mixture_of_other_formulas": [{"formula": "YMgRh", "space_group": "Pnma", "share_of_atoms": 0.667, "formation_energy_eV_per_atom": -0.664, "structure_is_by_analogy": true}, {"formula": "YMgGa", "space_group": "P-62m", "share_of_atoms": 0.333, "formation_energy_eV_per_atom": -0.58, "structure_is_from": "the Materials Project"}], "energy_above_that_mixture_meV_per_atom": 66}, "structure": {"cell": {"a": 7.294, "c": 4.139}, "sites": [["Y", "3f", 0.4197, 0, 0], ["Mg", "3g", 0.7516, 0, 0.5], ["Rh", "2d", "1/3", "2/3", 0.5], ["Ga", "1a", 0, 0, 0]], "relaxed_in": "r²SCAN", "before_relaxation": {"source": "a calculated one from the Open Quantum Materials Database", "space_group": "P-62m", "cell": {"a": 7.341, "c": 4.135}, "sites": [["Y", "3f", 0.4173, 0, 0], ["Mg", "3g", 0.7494, 0, 0.5], ["Rh", "2d", "1/3", "2/3", 0.5], ["Ga", "1a", 0, 0, 0]]}}, "notes_on_the_results": {"notes": ["No lower state came from starting with parallel or opposed spins."]}, "run_times": {"relaxation_and_ground_state": ["The learned potential PET-MAD, first guess at the structure, which DFT may not use (9 atoms): 11 s on 4 vCPUs (AMD EPYC).", "r²SCAN single point, 11 runs: from 9 s (9 atoms, 225 k-points, light settings) to 40 s (18 atoms, 5×5×5 k-mesh, spin-polarised, light settings) on 4 vCPUs, summing to 3.5 min.", "r²SCAN single point, 3 runs (18 atoms, spin-polarised, light settings): from 22 s (180 k-points) to 26 s (162 k-points) on 16 vCPUs (AMD EPYC), summing to 73 s.", "r²SCAN relaxation (9 atoms, 225 k-points, 5 steps): 15 s on 4 vCPUs (AMD EPYC).", "r²SCAN relaxation (9 atoms, 588 k-points, 5 steps): 14 s on 16 vCPUs (AMD EPYC).", "r²SCAN single point with band energies (9 atoms, 360 k-points, bands at 120 k-points): 12 s on 16 vCPUs (AMD EPYC).", "Together these used 42 vCPU-minutes."]}}